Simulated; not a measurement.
{"formula": "Rh3Sn2S2", "space_group": "R-3m", "property": "Bader charges", "method": {"name": "r²SCAN, with Bader's analysis of the density", "program": "our DFT code", "known_error": "In our tests on over 100 crystals, our DFT code's and VASP's mean charges of an element differed by 0.01 e in the median, and by about 0.3 e at most, in perchlorates, where our DFT code's match a calculation with all the electrons."}, "notes": ["A Bader charge is not an oxidation state: in a salt it's usually smaller, and in an alloy it also counts how the atoms share the space.", "Our own script averages the atoms' charges, and gives any maximum of the density on a bond between two like atoms of a non-metal or metalloid to those atoms.", "Electrons between the atoms, as in an electride, count as an atom's unless the density has a maximum there.", "The values leave out spin–orbit coupling."], "caution": "The crystal's structure or ground state is in some doubt; see the notes after the results.", "structure": {"cell": {"a": 5.692, "c": 13.305}, "sites": [["Rh", "9d", 0.5, 0, 0.5], ["Sn", "3a", 0, 0, 0], ["Sn", "3b", 0, 0, 0.5], ["S", "6c", 0, 0, 0.2877]], "relaxed_in": "r²SCAN", "starting_structure": "a calculated one from the Materials Project"}, "values": {"mean_charges_e": {"Rh": -0.16, "Sn": 0.85, "S": -0.6}, "mean_basin_volumes_Å3": {"Rh": 16.5, "Sn": 18.6, "S": 18.9}}, "ground_state": {"method": "r²SCAN", "program": "our DFT code", "energy_above_hull_meV_per_atom": 15, "magnetic_order": "ferromagnetic", "kind_of_order_is_decided_in_this_method": false}, "notes_on_the_results": {"notes": ["The remaining notes are on the crystal's structure and ground state.", "The magnetic order is undecided, since the lowest states are too close to rank with confidence. DFT often gives a metal weak moments that the real one lacks, so this one's may not be real."]}, "run_times": {"this_property": ["Our DFT code, r²SCAN single point with Bader charges (7 atoms, 9×9×9 k-mesh, spin-polarised): 27 s on 4 vCPUs (AMD EPYC)."]}}